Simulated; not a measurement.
{"material": "amorphous Si₂₇Se₇₃", "nominal_atomic_percent": {"Se": 73.0, "Si": 27.0}, "how_its_cells_were_made": "A learned potential (a NEP) cooled 6 melts of about 100 atoms (starting temperature 1200 K) at 0.7 K/ps, under 0.3 GPa, and another, PET-MAD, annealed them. VASP, in r²SCAN+rVV10 without spin, then relaxed each glass's atoms and volume at 0 K. The melts were cooled under a load, which was chosen to bring six trial glasses near their measured densities. So fast a quench leaves more disorder than a real glass has, and the composition may really crystallise or unmix.", "cell": "Number 4 of 6. One cell's values scatter about the glass's.", "atoms_in_the_cell": {"Se": 73, "Si": 27}, "structure": {"method": "A learned potential's quench, last relaxed in r²SCAN+rVV10 by our DFT code.", "cubic_cell_side_angstrom": 14.545, "positions_angstrom": {"Se": [[2.86, 4.05, 9.82], [7.17, 13.73, 13.49], [13.22, 2.81, 8.87], [7.06, 13.55, 1.3], [6.49, 7.04, 13.9], [12.09, 10.21, 0.8], [7.58, 10.14, 11.99], [3.59, 14.05, 4.73], [2.08, 7.66, 6.17], [10.11, 0.85, 7.25], [0.66, 1.01, 11.03], [0.74, 3.29, 7.66], [13.72, 12.71, 13.17], [4.09, 10.94, 6.36], [9.99, 4.44, 4.17], [6.47, 4.91, 3.75], [12.36, 13.48, 9.71], [0.91, 7.06, 3.03], [11.88, 5.66, 10.93], [5.77, 7.5, 6.36], [0.9, 6.9, 11.0], [3.95, 13.67, 0.97], [9.86, 0.9, 2.54], [8.43, 9.77, 1.2], [4.97, 12.4, 10.99], [4.26, 1.49, 12.11], [4.26, 8.83, 3.24], [1.4, 10.0, 0.74], [1.3, 10.79, 4.02], [1.93, 13.72, 10.25], [8.89, 7.69, 9.86], [12.82, 9.24, 4.93], [9.81, 4.35, 8.44], [7.18, 10.27, 8.4], [13.18, 2.41, 4.76], [11.98, 0.93, 1.51], [11.08, 7.37, 2.42], [6.01, 1.88, 4.15], [8.0, 4.53, 5.46], [3.01, 6.68, 14.48], [0.73, 10.63, 7.87], [10.24, 11.17, 6.96], [3.54, 1.44, 1.31], [8.39, 4.59, 11.92], [8.5, 13.64, 9.83], [7.38, 7.0, 3.08], [3.69, 8.79, 9.31], [6.8, 2.26, 8.26], [1.27, 1.11, 6.97], [4.16, 5.2, 11.5], [9.18, 13.2, 2.17], [9.1, 4.58, 0.73], [6.96, 13.56, 6.39], [13.05, 6.27, 7.38], [13.87, 7.06, 14.33], [2.43, 3.2, 4.2], [7.23, 10.52, 4.61], [9.44, 7.88, 6.02], [4.59, 1.52, 7.75], [10.2, 7.67, 13.22], [6.61, 6.96, 9.94], [11.46, 1.1, 12.67], [1.18, 3.73, 13.09], [10.36, 12.0, 12.49], [13.47, 12.84, 6.18], [12.26, 8.24, 8.46], [5.16, 10.53, 14.45], [10.7, 2.08, 10.64], [12.72, 9.38, 11.61], [11.87, 13.28, 4.49], [1.69, 9.78, 12.95], [2.43, 13.2, 13.82], [0.64, 14.53, 3.22]], "Si": [[5.32, 9.42, 5.19], [7.02, 9.25, 14.0], [2.14, 8.65, 4.12], [5.8, 8.46, 8.42], [5.33, 0.51, 5.85], [1.2, 7.72, 0.87], [12.05, 4.78, 8.82], [0.79, 1.68, 4.77], [14.32, 10.76, 5.74], [11.25, 9.14, 6.59], [8.57, 6.1, 13.65], [9.68, 5.62, 10.34], [12.99, 0.49, 3.5], [14.52, 8.31, 12.52], [2.3, 2.54, 11.48], [10.38, 8.69, 0.7], [2.67, 9.5, 7.38], [6.19, 11.76, 12.81], [8.41, 9.87, 6.49], [2.2, 5.72, 12.55], [10.48, 0.17, 9.38], [3.49, 13.89, 11.9], [7.97, 0.32, 7.95], [9.32, 5.93, 2.56], [3.84, 1.49, 3.56], [12.24, 10.96, 13.21], [11.97, 13.53, 11.98]]}}, "density": {"method": "The volume that VASP's r²SCAN+rVV10 gave after the learned potential's quench.", "known_error": "It was about 4% under the measured density in 32 chalcogenide glasses and films.", "g_per_cm3": 3.52}, "thermal_conductivity": {"method": "Calculated by the harmonic theory of Allen and Feldman, in r²SCAN+rVV10 without spin, by our plane-wave PAW DFT code. That relaxed the cell's atoms again at its volume, to 0.003 eV/Å, and found its force constants by perturbation theory, at 300 eV and Γ. They were interpolated to 4×4×4 wavevectors, with the long-ranged forces of the Born charges. A mode's diffusivity sums its couplings to the others by the heat flux, and we gave that sum's delta function a Gaussian's standard deviation of 0.46 meV, which is four spacings of the lower half of the modes. The modes have Bose–Einstein statistics, and the structure is frozen at every temperature. Anharmonicity, the long free paths of sound waves, any electrons' heat and a film's interfaces are left out.", "known_error": "It usually reads low, and it failed its check on changes. For about 35 chalcogenide glasses and films at room temperature, it gave a median of about 0.75 of the measured value, and 0.6 to 1.15 for eight in ten. Most bulk selenides read about 0.7, as did Ge₂Sb₂Te₅, the best-measured film, while one laboratory's films and two Te-rich glasses mostly read high. It followed the changes among bulk Ge–Ga–Se glasses, but among like tellurides it did worse than assuming none. Other temperatures are unchecked, and many such glasses soften or crystallise below 600 K.", "at_300_k_w_per_m_k": 0.15, "along_x_y_and_z_at_300_k_w_per_m_k": [0.203, 0.126, 0.121], "by_temperature_w_per_m_k": {"100 K": 0.12, "150 K": 0.133, "200 K": 0.141, "250 K": 0.147, "300 K": 0.15, "400 K": 0.154, "500 K": 0.157, "600 K": 0.158}}, "dielectric_response": {"method": "Perturbation theory in r²SCAN+rVV10 by our DFT code, on one shifted k-point, with the ions' part from the harmonic modes at Γ. One soft mode can dominate that part in a cell.", "known_error": "These weren't checked against measurements, and defect levels in a quenched cell's gap can inflate them. In 99 chalcogenide cells the electronic constant was a median 6% above that of a method in VASP, and the static one 9%.", "electronic_dielectric_constant": 5.01, "static_dielectric_constant": 6.39, "mean_born_charges_e": {"Se": -0.83, "Si": 2.25}}, "run_times": ["r²SCAN+rVV10 relaxation, perturbation theory with a field and Allen–Feldman sums in our DFT code (100 atoms): 858 s on 16 vCPUs (AMD EPYC)."]}